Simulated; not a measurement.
{"formula": "VNi12Sb3", "space_group": "P4/mmm", "property": "plasma frequency and Fermi velocity", "method": {"name": "r²SCAN", "program": "The DFT code and BoltzTraP2 26.3.1", "known_error": "In our tests on 28 metals, its plasma frequencies missed the measured ones by 13% in the median and were mostly too high, most of all in the magnets Fe and FeSn, at 1.7 and 2.6 times the measured."}, "notes": ["BoltzTraP2 interpolated the bands from 693 irreducible k-points. The sums over the Fermi surface are at 300 K, without spin–orbit coupling. The plasma frequency is Drude's, unscreened. All electrons are taken to have one mean free path λ, which isn't calculated. Correlations that make electrons heavier are left out.", "These are the figures of the magnetic order that is given, and can change much with that order."], "caution": "The crystal's structure or ground state is in some doubt; see the notes after the results.", "structure": {"cell": {"a": 3.658, "c": 14.554}, "sites": [["V", "1a", 0, 0, 0], ["Ni", "1c", 0.5, 0.5, 0], ["Ni", "1d", 0.5, 0.5, 0.5], ["Ni", "2h", 0.5, 0.5, 0.2432], ["Ni", "4i", 0, 0.5, 0.1127], ["Ni", "4i", 0, 0.5, 0.3718], ["Sb", "1b", 0, 0, 0.5], ["Sb", "2g", 0, 0, 0.2439]], "relaxed_in": "r²SCAN", "starting_structure": "a calculated one from the Alexandria database"}, "values": {"plasma_frequency_eV": 2.87, "rms_fermi_velocity_1e5_m_per_s": 2.25, "resistivity_times_mean_free_path_1e-16_ohm_m2": 15.0, "lowest_plasma_frequency_eV": 2.33, "highest_plasma_frequency_eV": 3.1, "resistivity_times_mean_free_path_along_best_axis_1e-16_ohm_m2": 13.2, "resistivity_times_mean_free_path_along_worst_axis_1e-16_ohm_m2": 20.8, "spin_polarisation_of_current_percent": 29}, "ground_state": {"method": "r²SCAN", "program": "dft", "energy_above_hull_meV_per_atom": 42, "magnetic_order": "ferromagnetic", "kind_of_order_is_decided_in_this_method": false}, "notes_on_the_results": {"notes": ["The plasma frequency is 3.10 eV in the ab plane and 2.33 along c, with a root mean square of 2.87.", "The resistivity times λ is 13.2 × 10⁻¹⁶ Ω m² in the ab plane and 20.8 along c, with a harmonic mean of 15.0.", "The mean plasma frequency is 2.30 eV for the majority spin and 1.72 eV for the minority spin, which add in squares. In these sums the two spins have 0.38 and 0.38 states per eV and atom, with root-mean-square velocities of 2.55 and 1.90 × 10⁵ m/s. With one relaxation time, the current's spin polarisation is 29%, in favour of the majority spin.", "The remaining notes are on the crystal's structure and ground state.", "The magnetic order is undecided, since the lowest states are too close to rank with confidence. DFT often gives a metal weak moments that the real one lacks, so this one's may not be real."]}, "run_times": {"this_property": ["r²SCAN single point with band energies, 12 runs (16 atoms, 1,176 k-points, spin-polarised): from 46 s (bands at 112 k-points) to 83 s (bands at 275 k-points) on 16 vCPUs (AMD EPYC), summing to 13 min.", "BoltzTraP2, band interpolation and Boltzmann transport, 4 runs (16 atoms): from 5 s (25 bands, 56 irreducible k-points) to 10 s (27 bands, 693 irreducible k-points) on 4 vCPUs (AMD EPYC), summing to 27 s.", "Together these used 3.5 vCPU-hours."]}}